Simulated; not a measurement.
{"material": "amorphous Ta₀.₉Nb₀.₁O₂.₁₄N₀.₂₄ on monolayer WSe₂", "family": "amorphous insulators on monolayer channels", "design": {"channel": "WSe2", "host": "Ta", "guest": "Nb", "share": 0.1, "nitrogen": 0.1}, "what": "one periodic stack of amorphous Ta₀.₉Nb₀.₁O₂.₁₄N₀.₂₄ and monolayer WSe₂, with two interfaces", "formula": "Nb4Ta31W12H8N9O78Se24", "method": "A stack is periodic, with one perfect trigonal prismatic sheet of 12 formula units between the two faces of a film of the insulator. The film was melted and quenched alone by the learned potential PET-MAD, with every mass set to 25 u, and four hydrogens on each face, which extra anions balance (two H₂O in an oxide). Restraints kept it within 21 Å, the anions apart, and each hydrogen on an anion near its face. That potential, with D3's dispersion, laid the sheet on the film and set the stack's height. Then r²SCAN+rVV10 relaxed its atoms for up to about eight steps at Γ, and r²SCAN at one other k-point lined up the sheet and the film's middle by the potentials at their atoms. The insulator's edges are medians over 6 cells of the glass alone, which PET-MAD quenched and r²SCAN relaxed. They are from PBE0 with 1/ε∞ of exact exchange, in one snapshot of PET-MAD's zero-point and 300 K vibrations. The sheet is cut from the 2H crystal, as r²SCAN+rVV10 relaxes that. Its edges are the free sheet's in HSE06, each moved as spin–orbit coupling moves r²SCAN's. The code is our DFT code, but for the crystal, the spin–orbit shifts and the glass's ε∞, which are VASP's.", "check_against_measurements": {"summary": "This method failed its check, against 20 barriers for holes by photoemission on MoS₂ and WS₂ of one or more layers. A change of insulator was 1.31 eV off (root mean square), where 0.5 was allowed and predicting no change gives 1.28. The values were 1.0 eV off, and the worst, one each of TiO₂ and ZnO, 2.5 eV. Three changes of channel on silica were 0.95 eV off, against 0.57. Six conduction edges by internal photoemission were from 0.4 eV too low to 1.4 eV too high. These figures are from before hydrogen was tethered to the anions in the melt. The channel's gap, which the barrier for electrons subtracts, is unchecked, as are the density, the permittivity and the bonds.", "properties": {}}, "caveats": ["The barriers rest on the dipoles of the film's faces, which the potential and the assumed amount of hydrogen set, and the standard errors leave that out. The potential feels no long-range field, and nothing keeps a film unpolarised. So a stack's barriers are for the film's middle, between faces whose own can differ by 2 eV. An insulator that is grown on a sheet may meet it quite differently, and its screening of the sheet's gap isn't included.", "A stack has a gap if r²SCAN gives it over 0.3 eV at its one k-point. The others are averaged in, and the mean is unsound if they are the majority.", "By our own rule, a cell is partly crystallised if its cations' strongest Bragg peak is over half a perfect crystal's. Glassy ones have 0.15 to 0.4 of it, and some lie between.", "The hybrid's gaps of these glasses can miss those of real films by about 2 eV either way. Silica's is 9.9 eV against a measured 8.9 (Afanas'ev and Stesmans, 2000).", "The quick quench leaves defects in some films, such as molecules of water, or silicon with under four anions."], "this_stack": {"electron_barrier_ev": -0.379, "hole_barrier_ev": 3.21, "r2scan_gap_at_one_k_point_ev": 0.974}, "mean_of_all_stacks": {"electron_barrier_ev": 0.077, "hole_barrier_ev": 2.743, "percent_with_a_gap": 87.5}, "partly_crystallised": false, "strongest_bragg_peak_of_the_cations": 0.244, "closest_pair_across_without_hydrogen": {"atoms": "Se–O", "angstrom": 3.02}, "hydrogens_on_no_anion": 0, "oxygens_with_two_or_more_hydrogens": 1, "quench_ps": 14.7, "structure_from_learned_potential": {"lattice_angstrom": [[11.424, 0.0, 0.0], [-5.712, 9.894, 0.0], [0.0, 0.0, 25.208]], "sites_fractional": [["W", 0.1353, 0.6353, 0.0655], ["Se", 0.8022, 0.3014, 0.9991], ["Se", 0.8026, 0.3018, 0.1311], ["W", 0.3026, 0.9681, 0.066], ["Se", 0.9692, 0.6347, 0.999], ["Se", 0.9685, 0.6345, 0.1314], ["W", 0.1356, 0.135, 0.0656], ["Se", 0.8026, 0.8009, 0.9987], ["Se", 0.8013, 0.8002, 0.1302], ["W", 0.3011, 0.4666, 0.0653], ["Se", 0.9698, 0.1347, 0.9991], ["Se", 0.9684, 0.1338, 0.1312], ["W", 0.4684, 0.8016, 0.0652], ["Se", 0.1345, 0.4674, 0.9999], ["Se", 0.135, 0.4677, 0.1312], ["W", 0.4694, 0.3018, 0.0658], ["Se", 0.1354, 0.9671, 0.0005], ["Se", 0.1345, 0.9676, 0.1315], ["W", 0.6356, 0.6341, 0.0646], ["Se", 0.3027, 0.301, 0.9996], ["Se", 0.302, 0.3014, 0.1317], ["W", 0.8026, 0.9679, 0.0647], ["Se", 0.4679, 0.6341, 0.9999], ["Se", 0.4676, 0.6335, 0.13], ["W", 0.6359, 0.1353, 0.0653], ["Se", 0.3022, 0.8022, 0.9996], ["Se", 0.3024, 0.8012, 0.1317], ["W", 0.8024, 0.4681, 0.0651], ["Se", 0.4685, 0.1353, 0.0002], ["Se", 0.4695, 0.135, 0.1316], ["W", 0.9681, 0.8002, 0.0654], ["Se", 0.6351, 0.4671, 0.9991], ["Se", 0.6367, 0.4697, 0.1311], ["W", 0.9681, 0.3004, 0.0653], ["Se", 0.6355, 0.9684, 0.9991], ["Se", 0.6364, 0.9678, 0.1307], ["O", 0.3721, 0.8136, 0.7155], ["O", 0.0134, 0.573, 0.5556], ["O", 0.4662, 0.0617, 0.8823], ["O", 0.1967, 0.92, 0.7211], ["O", 0.0912, 0.0839, 0.438], ["Ta", 0.0366, 0.5177, 0.3795], ["Ta", 0.8306, 0.806, 0.3954], ["Nb", 0.0296, 0.9617, 0.5039], ["O", 0.2199, 0.9872, 0.3686], ["O", 0.7331, 0.0144, 0.8434], ["N", 0.9428, 0.0755, 0.5182], ["Ta", 0.5923, 0.064, 0.8324], ["O", 0.8067, 0.9391, 0.431], ["O", 0.4772, 0.1493, 0.2705], ["O", 0.27, 0.1412, 0.7787], ["Ta", 0.7081, 0.6705, 0.8357], ["O", 0.3308, 0.9557, 0.5941], ["O", 0.0354, 0.6294, 0.8405], ["Ta", 0.6626, 0.3991, 0.8237], ["O", 0.3692, 0.2799, 0.422], ["O", 0.9342, 0.1955, 0.6502], ["O", 0.5188, 0.7373, 0.4464], ["O", 0.4613, 0.1059, 0.4277], ["Ta", 0.6233, 0.3058, 0.2969], ["O", 0.532, 0.4909, 0.4872], ["O", 0.0068, 0.7534, 0.6422], ["O", 0.1326, 0.6365, 0.7389], ["O", 0.3157, 0.1485, 0.6514], ["O", 0.4652, 0.651, 0.6765], ["O", 0.459, 0.8722, 0.3649], ["O", 0.5878, 0.4367, 0.2664], ["N", 0.0461, 0.6643, 0.3449], ["O", 0.1793, 0.2523, 0.7115], ["O", 0.3001, 0.5974, 0.8897], ["Ta", 0.9162, 0.5125, 0.7251], ["Ta", 0.5662, 0.3699, 0.5295], ["O", 0.2674, 0.5723, 0.5209], ["O", 0.7606, 0.7155, 0.6388], ["O", 0.017, 0.9823, 0.6901], ["Ta", 0.9106, 0.1321, 0.4421], ["Ta", 0.4763, 0.9871, 0.3051], ["Ta", 0.6466, 0.2162, 0.4149], ["O", 0.7274, 0.8716, 0.7089], ["Ta", 0.344, 0.1009, 0.8413], ["O", 0.9397, 0.6853, 0.7559], ["O", 0.8488, 0.3624, 0.3805], ["O", 0.5602, 0.7085, 0.5692], ["O", 0.653, 0.0242, 0.7538], ["O", 0.2232, 0.5567, 0.3928], ["O", 0.8171, 0.949, 0.609], ["O", 0.0197, 0.54, 0.456], ["O", 0.9451, 0.8177, 0.4538], ["O", 0.5987, 0.3504, 0.3691], ["O", 0.9237, 0.784, 0.5544], ["O", 0.9533, 0.3731, 0.7435], ["N", 0.0577, 0.4066, 0.3171], ["O", 0.5599, 0.9345, 0.2585], ["O", 0.3807, 0.2915, 0.5559], ["O", 0.2762, 0.3412, 0.2936], ["Nb", 0.307, 0.6182, 0.7146], ["Ta", 0.4996, 0.7302, 0.3684], ["O", 0.6523, 0.3463, 0.4702], ["O", 0.0475, 0.3231, 0.4606], ["N", 0.4333, 0.5236, 0.3754], ["O", 0.711, 0.4846, 0.5719], ["Ta", 0.8653, 0.2508, 0.3166], ["Ta", 0.7787, 0.9492, 0.7809], ["O", 0.7542, 0.1517, 0.4505], ["N", 0.6795, 0.8133, 0.3413], ["O", 0.2894, 0.8852, 0.2895], ["Ta", 0.4491, 0.6905, 0.8416], ["N", 0.6447, 0.1528, 0.3415], ["O", 0.4638, 0.8735, 0.5322], ["Ta", 0.4993, 1.0, 0.7184], ["Ta", 0.5212, 0.0194, 0.5895], ["O", 0.6073, 0.7634, 0.7946], ["Ta", 0.2033, 0.0985, 0.7098], ["Nb", 0.5324, 0.4616, 0.4112], ["N", 0.2253, 0.0206, 0.5018], ["N", 0.4624, 0.0716, 0.7786], ["O", 0.1714, 0.4627, 0.6849], ["O", 0.8692, 0.9014, 0.2433], ["Ta", 0.0239, 0.2695, 0.7117], ["Ta", 0.2542, 0.4763, 0.3291], ["O", 0.3362, 0.5793, 0.7826], ["O", 0.5092, 0.1751, 0.5539], ["O", 0.4615, 0.8539, 0.8425], ["O", 0.0977, 0.0196, 0.5857], ["Ta", 0.4534, 0.7131, 0.5162], ["O", 0.5755, 0.6611, 0.8848], ["Ta", 0.8772, 0.1339, 0.5767], ["O", 0.7085, 0.109, 0.5623], ["O", 0.5427, 0.111, 0.658], ["Ta", 0.1252, 0.7852, 0.7712], ["O", 0.9601, 0.864, 0.3439], ["O", 0.8189, 0.1042, 0.2711], ["Ta", 0.7272, 0.9018, 0.2701], ["O", 0.6049, 0.7395, 0.2304], ["Ta", 0.3023, 0.1026, 0.5745], ["O", 0.932, 0.12, 0.7595], ["O", 0.7124, 0.6176, 0.4002], ["O", 0.9231, 0.1631, 0.3689], ["O", 0.4818, 0.2909, 0.8474], ["O", 0.3748, 0.6461, 0.3024], ["O", 0.7906, 0.3445, 0.27], ["O", 0.5616, 0.9055, 0.6341], ["O", 0.7039, 0.2536, 0.8393], ["Ta", 0.6372, 0.7857, 0.6462], ["Ta", 0.2724, 0.0943, 0.4287], ["Nb", 0.9022, 0.6152, 0.5903], ["O", 0.9815, 0.3256, 0.5596], ["O", 0.7457, 0.416, 0.7544], ["O", 0.044, 0.828, 0.2484], ["Ta", 0.9408, 0.8761, 0.6284], ["O", 0.2248, 0.108, 0.8924], ["Ta", 0.0766, 0.4636, 0.5084], ["N", 0.7727, 0.5554, 0.8653], ["O", 0.2094, 0.9007, 0.8288], ["O", 0.8795, 0.4974, 0.654], ["O", 0.8547, 0.85, 0.8142], ["Ta", 0.1125, 0.8378, 0.3166], ["O", 0.6092, 0.5286, 0.7898], ["H", 0.3563, 0.3362, 0.2861], ["H", 0.6053, 0.5253, 0.2561], ["H", 0.9724, 0.854, 0.2426], ["H", 0.511, 0.7111, 0.2365], ["H", 0.1323, 0.0383, 0.8968], ["H", 0.2526, 0.5222, 0.9135], ["H", 0.0929, 0.6328, 0.8693], ["H", 0.9445, 0.606, 0.8553]]}, "structure_after_r2scan": {"lattice_angstrom": [[11.424, 0.0, 0.0], [-5.712, 9.894, 0.0], [0.0, 0.0, 25.208]], "sites_fractional": [["W", 0.1037, 0.5829, 0.0669], ["Se", 0.7695, 0.2484, 0.9996], ["Se", 0.7703, 0.2484, 0.1328], ["W", 0.2703, 0.9153, 0.0674], ["Se", 0.9375, 0.5817, 0.0], ["Se", 0.9363, 0.5815, 0.1332], ["W", 0.1036, 0.0829, 0.0665], ["Se", 0.77, 0.7476, 0.9998], ["Se", 0.7701, 0.7477, 0.1323], ["W", 0.2696, 0.4149, 0.0672], ["Se", 0.9376, 0.0822, 0.9996], ["Se", 0.9366, 0.0825, 0.1324], ["W", 0.4364, 0.7484, 0.0669], ["Se", 0.1042, 0.4164, 0.0006], ["Se", 0.1021, 0.4148, 0.133], ["W", 0.4364, 0.2486, 0.0673], ["Se", 0.1029, 0.9143, 0.0011], ["Se", 0.1024, 0.9156, 0.1327], ["W", 0.6035, 0.5814, 0.0664], ["Se", 0.2711, 0.2503, 0.0009], ["Se", 0.2694, 0.2483, 0.1336], ["W", 0.7713, 0.915, 0.0659], ["Se", 0.436, 0.5811, 0.0011], ["Se", 0.4363, 0.5808, 0.1329], ["W", 0.6036, 0.0828, 0.0664], ["Se", 0.2705, 0.7499, 0.0007], ["Se", 0.2702, 0.7486, 0.1337], ["W", 0.7707, 0.415, 0.0663], ["Se", 0.4354, 0.0821, 0.0014], ["Se", 0.4374, 0.0819, 0.1336], ["W", 0.9359, 0.7473, 0.0665], ["Se", 0.6025, 0.4139, 0.0002], ["Se", 0.6047, 0.4154, 0.1328], ["W", 0.9361, 0.2484, 0.066], ["Se", 0.6029, 0.9149, 0.0001], ["Se", 0.6059, 0.9168, 0.1318], ["O", 0.3736, 0.8188, 0.737], ["O", 0.0182, 0.5917, 0.5552], ["O", 0.4884, 0.0777, 0.8841], ["O", 0.2692, 0.9615, 0.713], ["O", 0.0932, 0.1019, 0.4363], ["Ta", 0.0361, 0.5303, 0.3804], ["Ta", 0.8331, 0.8236, 0.3941], ["Nb", 0.0321, 0.9778, 0.5043], ["O", 0.2241, 0.0057, 0.3675], ["O", 0.7528, 0.0295, 0.8427], ["N", 0.9471, 0.0935, 0.5173], ["Ta", 0.6137, 0.082, 0.8337], ["O", 0.8084, 0.9565, 0.4305], ["O", 0.4791, 0.1665, 0.2694], ["O", 0.281, 0.1442, 0.782], ["Ta", 0.7133, 0.6805, 0.8379], ["O", 0.3362, 0.9779, 0.5946], ["O", 0.0773, 0.6307, 0.8267], ["Ta", 0.6809, 0.4158, 0.8271], ["O", 0.3721, 0.2982, 0.4195], ["O", 0.9709, 0.2075, 0.6458], ["O", 0.5204, 0.7567, 0.4456], ["O", 0.4632, 0.1227, 0.4273], ["Ta", 0.6255, 0.3243, 0.2946], ["O", 0.5383, 0.5096, 0.4855], ["O", 0.0249, 0.7783, 0.6389], ["O", 0.1497, 0.6362, 0.7218], ["O", 0.3238, 0.1816, 0.6487], ["O", 0.4791, 0.6705, 0.6765], ["O", 0.4616, 0.891, 0.363], ["O", 0.5916, 0.4578, 0.2672], ["N", 0.054, 0.6851, 0.3497], ["O", 0.1921, 0.2616, 0.7235], ["O", 0.297, 0.6092, 0.8876], ["Ta", 0.9418, 0.5381, 0.7229], ["Ta", 0.5737, 0.3883, 0.5281], ["O", 0.2734, 0.5908, 0.5208], ["O", 0.7736, 0.7328, 0.6379], ["O", 0.0428, 0.9926, 0.6931], ["Ta", 0.9109, 0.1484, 0.4403], ["Ta", 0.4777, 0.0033, 0.302], ["Ta", 0.6452, 0.2297, 0.4127], ["O", 0.7378, 0.8836, 0.707], ["Ta", 0.3657, 0.1168, 0.8444], ["O", 0.9997, 0.7231, 0.7486], ["O", 0.85, 0.3786, 0.3787], ["O", 0.5684, 0.726, 0.5679], ["O", 0.6477, 0.0198, 0.7553], ["O", 0.2194, 0.5599, 0.3949], ["O", 0.8242, 0.9644, 0.6086], ["O", 0.0178, 0.5507, 0.457], ["O", 0.9465, 0.8365, 0.4539], ["O", 0.6018, 0.3646, 0.3678], ["O", 0.9314, 0.807, 0.5543], ["O", 0.9653, 0.3841, 0.7347], ["N", 0.0596, 0.4264, 0.316], ["O", 0.5613, 0.9509, 0.2557], ["O", 0.3859, 0.3101, 0.5513], ["O", 0.2689, 0.3484, 0.2976], ["Nb", 0.3175, 0.6167, 0.7159], ["Ta", 0.5031, 0.7499, 0.3677], ["O", 0.6551, 0.3629, 0.4684], ["O", 0.0533, 0.3371, 0.4614], ["N", 0.4417, 0.5452, 0.3744], ["O", 0.7196, 0.5068, 0.5695], ["Ta", 0.8674, 0.2675, 0.3138], ["Ta", 0.7829, 0.9533, 0.7803], ["O", 0.7571, 0.1702, 0.4497], ["N", 0.683, 0.8317, 0.3408], ["O", 0.29, 0.9, 0.2878], ["Ta", 0.4558, 0.7026, 0.8439], ["N", 0.6473, 0.1677, 0.3394], ["O", 0.4686, 0.8909, 0.5345], ["Ta", 0.4959, 0.012, 0.7223], ["Ta", 0.5261, 0.0364, 0.5917], ["O", 0.612, 0.77, 0.7944], ["Ta", 0.2249, 0.1176, 0.7116], ["Nb", 0.537, 0.4787, 0.41], ["N", 0.228, 0.0405, 0.5012], ["N", 0.4895, 0.1042, 0.7819], ["O", 0.1985, 0.4593, 0.6843], ["O", 0.8647, 0.9074, 0.2419], ["Ta", 0.0369, 0.2762, 0.7115], ["Ta", 0.2549, 0.4916, 0.3296], ["O", 0.3434, 0.5814, 0.7843], ["O", 0.5172, 0.1959, 0.5562], ["O", 0.4817, 0.8709, 0.8472], ["O", 0.1036, 0.0406, 0.5856], ["Ta", 0.459, 0.7318, 0.516], ["O", 0.5764, 0.6691, 0.8861], ["Ta", 0.8855, 0.1515, 0.5765], ["O", 0.7136, 0.125, 0.5661], ["O", 0.5479, 0.1228, 0.6609], ["Ta", 0.1897, 0.8109, 0.76], ["O", 0.9655, 0.8837, 0.3444], ["O", 0.8223, 0.1183, 0.2711], ["Ta", 0.7252, 0.9125, 0.2677], ["O", 0.5984, 0.7442, 0.2329], ["Ta", 0.3092, 0.1249, 0.5738], ["O", 0.9313, 0.1243, 0.7558], ["O", 0.7174, 0.6352, 0.3991], ["O", 0.9288, 0.1842, 0.3682], ["O", 0.496, 0.3048, 0.8511], ["O", 0.3734, 0.6631, 0.304], ["O", 0.7937, 0.3609, 0.2688], ["O", 0.5605, 0.9158, 0.6359], ["O", 0.7248, 0.271, 0.842], ["Ta", 0.6467, 0.8024, 0.6441], ["Ta", 0.2699, 0.1133, 0.4273], ["Nb", 0.9087, 0.6351, 0.5898], ["O", 0.9814, 0.3431, 0.5591], ["O", 0.7829, 0.4533, 0.7612], ["O", 0.0304, 0.823, 0.2513], ["Ta", 0.9535, 0.8962, 0.6296], ["O", 0.2338, 0.0885, 0.895], ["Ta", 0.0821, 0.4784, 0.5077], ["N", 0.7814, 0.5707, 0.8687], ["O", 0.2421, 0.9077, 0.8216], ["O", 0.8835, 0.522, 0.6538], ["O", 0.8598, 0.8545, 0.8121], ["Ta", 0.115, 0.8526, 0.3168], ["O", 0.6195, 0.5369, 0.7921], ["H", 0.3433, 0.3384, 0.2854], ["H", 0.6039, 0.5439, 0.2555], ["H", 0.9644, 0.8544, 0.2426], ["H", 0.5043, 0.7193, 0.2353], ["H", 0.1545, 0.0128, 0.9101], ["H", 0.2571, 0.5314, 0.9106], ["H", 0.1334, 0.6259, 0.8549], ["H", 0.0055, 0.6384, 0.8448]]}, "definitions": "The barrier for holes is the channel's valence edge less the insulator's, and that for electrons is the insulator's conduction edge less the channel's. By our own rule, the glass's valence edge passes over one filled level for every 20 anions, which in oxides usually puts it 0.2 to 0.7 eV under the highest, and with nitrogen can put it further. Its conduction edge passes over up to as many empty levels that are spread over fewer than ten atoms.", "run_times": ["r²SCAN and HSE06 on the channel in our DFT code, 2 runs (3 to 12 atoms): 24 to 45 s each on 16 vCPUs (AMD EPYC, Intel Xeon).", "melt, quench and vibrations of the glass with PET-MAD, 6 runs (98 atoms): 1,876 to 2,404 s each on 4 vCPUs (AMD EPYC).", "r²SCAN relaxation of the glass in our DFT code, 6 runs (98 atoms): 237 to 510 s each on 16 vCPUs (AMD EPYC, Intel Xeon).", "levels of the glass in our DFT code, once with HSE06 and twice with dielectric-dependent PBE0, 6 runs (98 atoms): 251 to 741 s each on 16 vCPUs (AMD EPYC, Intel Xeon).", "melt and quench of the film with PET-MAD, 16 runs (130 atoms): 997 to 2,521 s each on 4 vCPUs (AMD EPYC, Intel Xeon).", "relaxation of the sheet on the film with PET-MAD and D3, 16 runs (166 atoms): 310 to 931 s each on 4 vCPUs (AMD EPYC, Intel Xeon).", "r²SCAN+rVV10 relaxation of the stack in our DFT code, 16 runs (166 atoms): 125 to 437 s each on 16 vCPUs (AMD EPYC, Intel Xeon)."]}